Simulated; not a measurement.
{"series": "Core levels after adsorption of SiMe3F on Ru(0001)", "what_changes": "how the surface is ended", "about": "These values are gathered from the members' own records, and the series may have further members that aren't given here. A pair of members is compared in the methods that have both. The methods disagree on it if two put it in opposite orders, each by more than any stated margin, and it's otherwise too close to tell if one is within that margin. Signs are counted likewise. A percentage is null where the mean size is within the margin. Agreement between methods doesn't show that they're right.", "quantities": [{"quantity": "Si 2p3/2 binding energy from the Fermi level, in eV", "methods_and_checks": ["Plane-wave PAW DFT in VASP 6.6.1, as the difference of total energies with and without a core hole, corrected on a surface for the hole's periodic images. Each functional takes the same structure, which r²SCAN+rVV10 in our DFT code relaxed, mostly from a learned potential's proposal. Each element's binding energies are tied to one measured line, so the functionals' agreement on their size shows little, and it's their changes between members that test them. The runs have a frozen core, and on our test molecules r²SCAN's 2p shifts of Al, Si, P and S were on average 6 to 7% larger than all-electron PySCF's, by up to 0.6 eV, and some metals' were off by as large a share or more. A small shift whose initial- and final-state parts nearly cancel can be off by a larger one. A member with unlike atoms of an element gives the sort that its note names. Unless the quantity names an element, that atom can be of another element from one member to the next, as the one that binds comes first. Outside metals each face has its own zero, its vacuum level, so a change of binding energy between faces includes that of their potentials, and spectra wouldn't show it as it stands. Members can differ in their site and coverage, and their own records have the known errors."], "members": [{"member": "bare Ru(0001)", "note": "2p3/2 of Si in SiMe3F, bonded to F and 3 C; its own record has a doubt; its sort is unchecked against measurements. With a hole in every cell the work function is under 2 eV, so the species probably draws too many electrons.", "r²SCAN": 101.56, "RPBE": 101.48, "PBEsol": 101.31}, {"member": "Ru(0001), with a quarter layer of O in hcp hollows (2×2)", "note": "2p3/2 of Si in SiMe3F, bonded to F and 3 C; its own record has a doubt; its sort is unchecked against measurements. With a hole in every cell the work function is under 2 eV, so the species probably draws too many electrons.", "r²SCAN": 101.63, "RPBE": 101.6, "PBEsol": 101.45}], "agreement": {"margin": 0.1, "all methods": {"on_each_member's_sign": {"agree": 2, "disagree": 0}, "on_each_pair's_order": {"agree": 0, "disagree": 0, "too_close_to_tell": 1}}, "RPBE against r²SCAN": {"on_each_member's_sign": {"agree": 2, "disagree": 0}, "on_each_pair's_order": {"agree": 0, "disagree": 0, "too_close_to_tell": 1}, "mean_difference": -0.055, "mean_absolute_difference_as_percent_of_the_mean_size": 0.1, "mean_absolute_difference_in_changes_between_members_as_percent_of_their_mean_size": null}, "PBEsol against r²SCAN": {"on_each_member's_sign": {"agree": 2, "disagree": 0}, "on_each_pair's_order": {"agree": 0, "disagree": 0, "too_close_to_tell": 1}, "mean_difference": -0.215, "mean_absolute_difference_as_percent_of_the_mean_size": 0.2, "mean_absolute_difference_in_changes_between_members_as_percent_of_their_mean_size": null}}}, {"quantity": "shift from free SiMe3F's Si bonded to F and 3 C, in eV", "methods_and_checks": ["Plane-wave PAW DFT in VASP 6.6.1, as the difference of total energies with and without a core hole, corrected on a surface for the hole's periodic images. Each functional takes the same structure, which r²SCAN+rVV10 in our DFT code relaxed, mostly from a learned potential's proposal. Each element's binding energies are tied to one measured line, so the functionals' agreement on their size shows little, and it's their changes between members that test them. The runs have a frozen core, and on our test molecules r²SCAN's 2p shifts of Al, Si, P and S were on average 6 to 7% larger than all-electron PySCF's, by up to 0.6 eV, and some metals' were off by as large a share or more. A small shift whose initial- and final-state parts nearly cancel can be off by a larger one. A member with unlike atoms of an element gives the sort that its note names. Unless the quantity names an element, that atom can be of another element from one member to the next, as the one that binds comes first. Outside metals each face has its own zero, its vacuum level, so a change of binding energy between faces includes that of their potentials, and spectra wouldn't show it as it stands. Members can differ in their site and coverage, and their own records have the known errors."], "members": [{"member": "bare Ru(0001)", "note": "2p3/2 of Si in SiMe3F, bonded to F and 3 C; counted from free SiMe3F's Si bonded to F and 3 C; its own record has a doubt; its sort is unchecked against measurements. With a hole in every cell the work function is under 2 eV, so the species probably draws too many electrons.", "r²SCAN": -0.44, "RPBE": -0.6, "PBEsol": -0.53}, {"member": "Ru(0001), with a quarter layer of O in hcp hollows (2×2)", "note": "2p3/2 of Si in SiMe3F, bonded to F and 3 C; counted from free SiMe3F's Si bonded to F and 3 C; its own record has a doubt; its sort is unchecked against measurements. With a hole in every cell the work function is under 2 eV, so the species probably draws too many electrons.", "r²SCAN": -0.21, "RPBE": -0.32, "PBEsol": -0.27}], "agreement": {"margin": 0.1, "all methods": {"on_each_member's_sign": {"agree": 2, "disagree": 0}, "on_each_pair's_order": {"agree": 1, "disagree": 0}}, "RPBE against r²SCAN": {"on_each_member's_sign": {"agree": 2, "disagree": 0}, "on_each_pair's_order": {"agree": 1, "disagree": 0}, "mean_difference": -0.135, "mean_absolute_difference_as_percent_of_the_mean_size": 41.5, "mean_absolute_difference_in_changes_between_members_as_percent_of_their_mean_size": 21.7}, "PBEsol against r²SCAN": {"on_each_member's_sign": {"agree": 2, "disagree": 0}, "on_each_pair's_order": {"agree": 1, "disagree": 0}, "mean_difference": -0.075, "mean_absolute_difference_as_percent_of_the_mean_size": 23.1, "mean_absolute_difference_in_changes_between_members_as_percent_of_their_mean_size": 13.0}}}, {"quantity": "F 1s binding energy from the Fermi level, in eV", "methods_and_checks": ["Plane-wave PAW DFT in VASP 6.6.1, as the difference of total energies with and without a core hole, corrected on a surface for the hole's periodic images. Each functional takes the same structure, which r²SCAN+rVV10 in our DFT code relaxed, mostly from a learned potential's proposal. Each element's binding energies are tied to one measured line, so the functionals' agreement on their size shows little, and it's their changes between members that test them. The runs have a frozen core, and on our test molecules r²SCAN's 2p shifts of Al, Si, P and S were on average 6 to 7% larger than all-electron PySCF's, by up to 0.6 eV, and some metals' were off by as large a share or more. A small shift whose initial- and final-state parts nearly cancel can be off by a larger one. A member with unlike atoms of an element gives the sort that its note names. Unless the quantity names an element, that atom can be of another element from one member to the next, as the one that binds comes first. Outside metals each face has its own zero, its vacuum level, so a change of binding energy between faces includes that of their potentials, and spectra wouldn't show it as it stands. Members can differ in their site and coverage, and their own records have the known errors."], "members": [{"member": "bare Ru(0001)", "note": "1s of F in SiMe3F, bonded to Si, and to Ru of the surface; its sort is unchecked against measurements", "r²SCAN": 686.01, "RPBE": 685.87, "PBEsol": 685.82}, {"member": "Ru(0001), with a quarter layer of O in hcp hollows (2×2)", "note": "1s of F in SiMe3F, bonded to Si, and to Ru of the surface; its sort is unchecked against measurements", "r²SCAN": 686.14, "RPBE": 686.04, "PBEsol": 686.01}], "agreement": {"margin": 0.1, "all methods": {"on_each_member's_sign": {"agree": 2, "disagree": 0}, "on_each_pair's_order": {"agree": 1, "disagree": 0}}, "RPBE against r²SCAN": {"on_each_member's_sign": {"agree": 2, "disagree": 0}, "on_each_pair's_order": {"agree": 1, "disagree": 0}, "mean_difference": -0.12, "mean_absolute_difference_as_percent_of_the_mean_size": 0.0, "mean_absolute_difference_in_changes_between_members_as_percent_of_their_mean_size": 30.8}, "PBEsol against r²SCAN": {"on_each_member's_sign": {"agree": 2, "disagree": 0}, "on_each_pair's_order": {"agree": 1, "disagree": 0}, "mean_difference": -0.16, "mean_absolute_difference_as_percent_of_the_mean_size": 0.0, "mean_absolute_difference_in_changes_between_members_as_percent_of_their_mean_size": 46.2}}}, {"quantity": "shift from free SiMe3F's F bonded to Si, in eV", "methods_and_checks": ["Plane-wave PAW DFT in VASP 6.6.1, as the difference of total energies with and without a core hole, corrected on a surface for the hole's periodic images. Each functional takes the same structure, which r²SCAN+rVV10 in our DFT code relaxed, mostly from a learned potential's proposal. Each element's binding energies are tied to one measured line, so the functionals' agreement on their size shows little, and it's their changes between members that test them. The runs have a frozen core, and on our test molecules r²SCAN's 2p shifts of Al, Si, P and S were on average 6 to 7% larger than all-electron PySCF's, by up to 0.6 eV, and some metals' were off by as large a share or more. A small shift whose initial- and final-state parts nearly cancel can be off by a larger one. A member with unlike atoms of an element gives the sort that its note names. Unless the quantity names an element, that atom can be of another element from one member to the next, as the one that binds comes first. Outside metals each face has its own zero, its vacuum level, so a change of binding energy between faces includes that of their potentials, and spectra wouldn't show it as it stands. Members can differ in their site and coverage, and their own records have the known errors."], "members": [{"member": "bare Ru(0001)", "note": "1s of F in SiMe3F, bonded to Si, and to Ru of the surface; counted from free SiMe3F's F bonded to Si; its sort is unchecked against measurements", "r²SCAN": -0.81, "RPBE": -0.98, "PBEsol": -0.85}, {"member": "Ru(0001), with a quarter layer of O in hcp hollows (2×2)", "note": "1s of F in SiMe3F, bonded to Si, and to Ru of the surface; counted from free SiMe3F's F bonded to Si; its sort is unchecked against measurements", "r²SCAN": -0.51, "RPBE": -0.66, "PBEsol": -0.53}], "agreement": {"margin": 0.1, "all methods": {"on_each_member's_sign": {"agree": 2, "disagree": 0}, "on_each_pair's_order": {"agree": 1, "disagree": 0}}, "RPBE against r²SCAN": {"on_each_member's_sign": {"agree": 2, "disagree": 0}, "on_each_pair's_order": {"agree": 1, "disagree": 0}, "mean_difference": -0.16, "mean_absolute_difference_as_percent_of_the_mean_size": 24.2, "mean_absolute_difference_in_changes_between_members_as_percent_of_their_mean_size": 6.7}, "PBEsol against r²SCAN": {"on_each_member's_sign": {"agree": 2, "disagree": 0}, "on_each_pair's_order": {"agree": 1, "disagree": 0}, "mean_difference": -0.03, "mean_absolute_difference_as_percent_of_the_mean_size": 4.5, "mean_absolute_difference_in_changes_between_members_as_percent_of_their_mean_size": 6.7}}}, {"quantity": "C 1s binding energy from the Fermi level, in eV", "methods_and_checks": ["Plane-wave PAW DFT in VASP 6.6.1, as the difference of total energies with and without a core hole, corrected on a surface for the hole's periodic images. Each functional takes the same structure, which r²SCAN+rVV10 in our DFT code relaxed, mostly from a learned potential's proposal. Each element's binding energies are tied to one measured line, so the functionals' agreement on their size shows little, and it's their changes between members that test them. The runs have a frozen core, and on our test molecules r²SCAN's 2p shifts of Al, Si, P and S were on average 6 to 7% larger than all-electron PySCF's, by up to 0.6 eV, and some metals' were off by as large a share or more. A small shift whose initial- and final-state parts nearly cancel can be off by a larger one. A member with unlike atoms of an element gives the sort that its note names. Unless the quantity names an element, that atom can be of another element from one member to the next, as the one that binds comes first. Outside metals each face has its own zero, its vacuum level, so a change of binding energy between faces includes that of their potentials, and spectra wouldn't show it as it stands. Members can differ in their site and coverage, and their own records have the known errors."], "members": [{"member": "bare Ru(0001)", "note": "1s of C in SiMe3F, bonded to 3 H and Si; its sort is unchecked against measurements", "r²SCAN": 284.1, "RPBE": 284.13, "PBEsol": 283.98}, {"member": "Ru(0001), with a quarter layer of O in hcp hollows (2×2)", "note": "1s of C in SiMe3F, bonded to 3 H and Si; its own record has a doubt; its sort is unchecked against measurements. With a hole in every cell the work function is under 2 eV, so the species probably draws too many electrons.", "r²SCAN": 284.36, "RPBE": 284.48, "PBEsol": 284.3}], "agreement": {"margin": 0.1, "all methods": {"on_each_member's_sign": {"agree": 2, "disagree": 0}, "on_each_pair's_order": {"agree": 1, "disagree": 0}}, "RPBE against r²SCAN": {"on_each_member's_sign": {"agree": 2, "disagree": 0}, "on_each_pair's_order": {"agree": 1, "disagree": 0}, "mean_difference": 0.075, "mean_absolute_difference_as_percent_of_the_mean_size": 0.0, "mean_absolute_difference_in_changes_between_members_as_percent_of_their_mean_size": 34.6}, "PBEsol against r²SCAN": {"on_each_member's_sign": {"agree": 2, "disagree": 0}, "on_each_pair's_order": {"agree": 1, "disagree": 0}, "mean_difference": -0.09, "mean_absolute_difference_as_percent_of_the_mean_size": 0.0, "mean_absolute_difference_in_changes_between_members_as_percent_of_their_mean_size": 23.1}}}, {"quantity": "shift from free SiMe3F's C bonded to 3 H and Si, in eV", "methods_and_checks": ["Plane-wave PAW DFT in VASP 6.6.1, as the difference of total energies with and without a core hole, corrected on a surface for the hole's periodic images. Each functional takes the same structure, which r²SCAN+rVV10 in our DFT code relaxed, mostly from a learned potential's proposal. Each element's binding energies are tied to one measured line, so the functionals' agreement on their size shows little, and it's their changes between members that test them. The runs have a frozen core, and on our test molecules r²SCAN's 2p shifts of Al, Si, P and S were on average 6 to 7% larger than all-electron PySCF's, by up to 0.6 eV, and some metals' were off by as large a share or more. A small shift whose initial- and final-state parts nearly cancel can be off by a larger one. A member with unlike atoms of an element gives the sort that its note names. Unless the quantity names an element, that atom can be of another element from one member to the next, as the one that binds comes first. Outside metals each face has its own zero, its vacuum level, so a change of binding energy between faces includes that of their potentials, and spectra wouldn't show it as it stands. Members can differ in their site and coverage, and their own records have the known errors."], "members": [{"member": "bare Ru(0001)", "note": "1s of C in SiMe3F, bonded to 3 H and Si; counted from free SiMe3F's C bonded to 3 H and Si; its sort is unchecked against measurements", "r²SCAN": -0.98, "RPBE": -1.1, "PBEsol": -1.03}, {"member": "Ru(0001), with a quarter layer of O in hcp hollows (2×2)", "note": "1s of C in SiMe3F, bonded to 3 H and Si; counted from free SiMe3F's C bonded to 3 H and Si; its own record has a doubt; its sort is unchecked against measurements. With a hole in every cell the work function is under 2 eV, so the species probably draws too many electrons.", "r²SCAN": -0.56, "RPBE": -0.6, "PBEsol": -0.58}], "agreement": {"margin": 0.1, "all methods": {"on_each_member's_sign": {"agree": 2, "disagree": 0}, "on_each_pair's_order": {"agree": 1, "disagree": 0}}, "RPBE against r²SCAN": {"on_each_member's_sign": {"agree": 2, "disagree": 0}, "on_each_pair's_order": {"agree": 1, "disagree": 0}, "mean_difference": -0.08, "mean_absolute_difference_as_percent_of_the_mean_size": 10.4, "mean_absolute_difference_in_changes_between_members_as_percent_of_their_mean_size": 19.0}, "PBEsol against r²SCAN": {"on_each_member's_sign": {"agree": 2, "disagree": 0}, "on_each_pair's_order": {"agree": 1, "disagree": 0}, "mean_difference": -0.035, "mean_absolute_difference_as_percent_of_the_mean_size": 4.5, "mean_absolute_difference_in_changes_between_members_as_percent_of_their_mean_size": 7.1}}}, {"quantity": "shift from the substrate's own line, of a surface atom that the species has changed, in eV", "methods_and_checks": ["Plane-wave PAW DFT in VASP 6.6.1, as the difference of total energies with and without a core hole, corrected on a surface for the hole's periodic images. Each functional takes the same structure, which r²SCAN+rVV10 in our DFT code relaxed, mostly from a learned potential's proposal. Each element's binding energies are tied to one measured line, so the functionals' agreement on their size shows little, and it's their changes between members that test them. The runs have a frozen core, and on our test molecules r²SCAN's 2p shifts of Al, Si, P and S were on average 6 to 7% larger than all-electron PySCF's, by up to 0.6 eV, and some metals' were off by as large a share or more. A small shift whose initial- and final-state parts nearly cancel can be off by a larger one. A member with unlike atoms of an element gives the sort that its note names. Unless the quantity names an element, that atom can be of another element from one member to the next, as the one that binds comes first. Outside metals each face has its own zero, its vacuum level, so a change of binding energy between faces includes that of their potentials, and spectra wouldn't show it as it stands. Members can differ in their site and coverage, and their own records have the known errors."], "members": [{"member": "bare Ru(0001)", "note": "3d5/2 of surface Ru bonded to 9 Ru, and to F of the species; its sort is unchecked against measurements", "r²SCAN": -0.26, "RPBE": -0.27, "PBEsol": -0.23}, {"member": "Ru(0001), with a quarter layer of O in hcp hollows (2×2)", "note": "3d5/2 of surface Ru bonded to 9 Ru, and to F of the species; its sort is unchecked against measurements", "r²SCAN": -0.36, "RPBE": -0.35, "PBEsol": -0.3}], "agreement": {"margin": 0.1, "all methods": {"on_each_member's_sign": {"agree": 2, "disagree": 0}, "on_each_pair's_order": {"agree": 0, "disagree": 0, "too_close_to_tell": 1}}, "RPBE against r²SCAN": {"on_each_member's_sign": {"agree": 2, "disagree": 0}, "on_each_pair's_order": {"agree": 0, "disagree": 0, "too_close_to_tell": 1}, "mean_difference": 0.0, "mean_absolute_difference_as_percent_of_the_mean_size": 3.2, "mean_absolute_difference_in_changes_between_members_as_percent_of_their_mean_size": null}, "PBEsol against r²SCAN": {"on_each_member's_sign": {"agree": 2, "disagree": 0}, "on_each_pair's_order": {"agree": 0, "disagree": 0, "too_close_to_tell": 1}, "mean_difference": 0.045, "mean_absolute_difference_as_percent_of_the_mean_size": 14.5, "mean_absolute_difference_in_changes_between_members_as_percent_of_their_mean_size": null}}}]}